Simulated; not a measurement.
{"formula": "Ca4Ti4O11", "space_group": "P1", "property": "magnetic ordering temperature, exchange couplings and magnons", "method": {"name": "r²SCAN linear response, with a classical Monte Carlo", "program": "The DFT code and UppASD 6.0.2", "known_error": "On insulators it came within a fifth of the measured ordering temperature for 10 of 16 in our first test, but within a quarter for only 3 of 11 in a second, where it gave 0.5 to 5 times the measured one."}, "notes": ["These values belong to the calculated collinear order, which may well not be the real one, and another order would have others.", "The spins are turned slightly, with all the electrons free to relax, and the energy is mapped on E = −Σ J e·e over pairs of unit vectors, so a positive J favours parallel spins.", "The response is on a k-mesh of 216 points, with 392 empty bands and a smearing of 0.1 eV.", "The response leaves out the U with which the crystal was relaxed.", "The Curie–Weiss temperature is much rougher than an ordering temperature, and can have the wrong sign where couplings compete.", "An element's sites are numbered as they come in the structure.", "The remaining notes are on the crystal's structure and ground state.", "r²SCAN+U can choose the wrong magnetic order, or give one to a crystal that really has none.", "A U can give moments to a compound with one d electron that really has none, as it does the metal SrVO₃, and VO₂, whose ions really pair."], "caution": "Some of these results are doubtful; see the notes after them.", "values": {"neel_temperature_K": null}, "structure": {"cell": {"a": 5.392, "b": 5.497, "c": 7.632, "alpha": 90.22, "beta": 89.75, "gamma": 89.52}, "sites": [["Ca", "1a", 0, 0, 0], ["Ca", "1a", 0.0035, 0.0814, 0.4978], ["Ca", "1a", 0.5033, 0.595, 0.5011], ["Ca", "1a", 0.5252, 0.4962, 0.0164], ["Ti", "1a", 0.0119, 0.541, 0.2529], ["Ti", "1a", 0.504, 0.0456, 0.2566], ["Ti", "1a", 0.5132, 0.0259, 0.7626], ["Ti", "1a", 1.0031, 0.5452, 0.7554], ["O", "1a", 0.0932, 0.5562, 1.0037], ["O", "1a", 0.2081, 0.8579, 0.7125], ["O", "1a", 0.2215, 0.8345, 0.2923], ["O", "1a", 0.3054, 0.339, 0.2978], ["O", "1a", 0.4206, 0.0747, 1.0061], ["O", "1a", 0.5761, 0.0313, 0.5051], ["O", "1a", 0.6934, 0.7453, 0.7983], ["O", "1a", 0.7223, 0.7579, 0.217], ["O", "1a", 0.7779, 0.25, 0.7957], ["O", "1a", 0.8022, 0.2547, 0.2135], ["O", "1a", 0.9395, 0.5208, 0.5028]], "relaxed_in": "r²SCAN+U (U = 1.4 eV on Ti)", "starting_structure": "a calculated one from the Open Quantum Materials Database"}, "ground_state": {"method": "r²SCAN+U", "program": "dft", "energy_above_hull_meV_per_atom": 72, "magnetic_order": "antiferromagnetic"}, "notes_on_the_results": {"notes": ["Since this calculation closes the gap, none of the figures below is given as a value.", "In this calculation it is a metal, although the ground state has a gap, so what follows are a metal's couplings and may be far from the insulator's. Its spins are Ti4 1.56 μB, with what they induce around them.", "The chief couplings in meV, each with the first atom's number of such neighbours and how their spins lie: Ti4–Ti4 0.00 (2 at 5.39 Å, parallel), −2.81 (2 at 5.50 Å, opposed), +0.68 (2 at 7.63 Å, parallel), −4.31 (2 at 7.67 Å, opposed), +2.05 (2 at 7.73 Å, opposed), +0.13 (2 at 9.36 Å, parallel), +0.16 (2 at 9.42 Å, opposed). They are chosen by strength, number and nearness, and the strongest left out is Ti4–Ti4 +0.62 (2 at 12.20 Å, parallel).", "All of one atom's couplings add up to: Ti4 +11.2 meV. In such a sum each counts as positive where it favours this order. The model fades them out between 7 and 14 Å, and each sum is of the faded ones, though the chief couplings are given whole. In the model, parallel spins lie 9.4 meV per spin above this order, with the structure held.", "Cooled in UppASD, the model ends in a spiral or canted state, 1.9 meV per spin below this order. That gain is 25.2% of the cooled state's energy. In that state the Ti4–Ti4 pairs at 5.50 Å that are opposed in this order have a mean cosine of −0.50, and the Ti4–Ti4 pairs at 7.73 Å that are opposed in this order have a mean cosine of +0.77.", "In a classical Monte Carlo (UppASD) the cooled state orders at 32 K, against 57 K in mean field. That state isn't the collinear order that was calculated. Couplings from small turns may not hold so far from the calculated order, so they suggest only that turning some spins would lower it. The Curie–Weiss temperature is −30 K."]}, "run_times": {"this_property": ["r²SCAN single point (38 atoms, 36 k-points, spin-polarised, light settings): 41 s on 16 vCPUs (AMD EPYC).", "r²SCAN single point with exchange couplings (38 atoms, 216 k-points, spin-polarised): 2.7 h on 32 vCPUs (Intel Xeon).", "UppASD, classical Heisenberg Monte Carlo temperature scan with the model's ground state (2 spins and 46 couplings per cell, supercells of some thousands of spins): 2.3 min on 16 vCPUs (Intel Xeon).", "Together these used 88 vCPU-hours."]}}